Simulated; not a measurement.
{"material": "Ir(001) on KBr(001) (rock salt structure)", "family": "metal films on oxides and halides", "design": {"metal": "Ir(001)", "substrate": "KBr(001)"}, "interface": "Ir(001) on KBr(001) (rock salt structure)", "metal_structure": "fcc", "model": "A clean film on a clean face, at 0 K. It is strained to a common cell with at least six of its atoms to a layer, and never to a smaller one or a multiple of that, even where the two lattices match, so it usually meets the face at many different sites. The work of adhesion is the work to part them, or twice the metal's surface energy if that is less. The contact angle follows from it by the Young–Dupré equation.", "method": "r²SCAN+rVV10 with PAW at 450 eV, in the DFT code. The learned potential PET-MAD searched for the face's reconstruction and the film's placing, and DFT relaxed the lowest that it found, with the ceramic's lower half held and the film's outer layers rigid. There is no dipole correction. Each material's crystal and surface energy, and an insulator's band edges, were calculated once beforehand, and aren't among this design's timed runs.", "check_against_measurements": {"summary": "The work of adhesion was compared with published wetting, mostly read at second hand (Harding 1970, Ogino 1973, Li 1992, Gladkikh 2015, and others). Nearly all is of liquid drops, whose works were divided by 0.78, the median ratio of the liquids' measured tensions to the calculated surface energies. On 46 pairs, changes were 0.73 J/m² off, against 0.84 for predicting none, but changes of substrate alone were no better than predicting none, and Fe, Co and Ni on silica came out about 1 J/m² too low. So the least change is supported only for a change of metal. A single contact angle, fitted to all pairs, does better, at 0.60. Pairs that reacted in the laboratory were left out, though some are allowed here, such as Ti on MgO. The angle was not scored, and the height and the barrier are unchecked. Three pairs that were found later, on Y₂O₃ and BaTiO₃, were missed by 0.4 to 0.6 J/m², and leave those figures nearly as they are. Only 16 of the listed crystals were compared, so the rest are unchecked, as are films of Sb, Bi and compounds.", "properties": {"work of adhesion": {"bar": "missed, with an error in a change of 0.73 J/m² where at most 0.45 was allowed, and 73% of signs right where 80% were needed", "least_change_taken_as_resolved": "0.8 J/m²"}}, "failed": {"a work of adhesion's change between two substrates": "an error in a change of 0.68 J/m², against a bar of 0.45 and 0.60 for predicting no change"}}, "work_of_adhesion_J_per_m2": 0.61, "work_to_part_J_per_m2": 0.61, "work_to_part_before_sides_relax_J_per_m2": 0.72, "work_to_part_by_PET_MAD_J_per_m2": 0.15, "given_back_as_sides_relax_J_per_m2": {"film": 0.04, "ceramic": 0.07}, "contact_angle_degrees": 146, "metal_surface_energy_J_per_m2": 3.55, "ceramic_surface_energy_mean_of_both_faces_J_per_m2": 0.19, "first_layer_above_highest_ceramic_atom_angstrom": 2.61, "first_layer_to_nearest_ceramic_atom": {"Ir–Br": {"least_angstrom": 2.59, "mean_angstrom": 3.52, "film_atoms": 18, "film_atoms_near_the_least": 3, "near_means_within_angstrom": 0.35}, "Ir–K": {"least_angstrom": 3.29, "mean_angstrom": 3.65, "film_atoms": 18, "film_atoms_near_the_least": 8, "near_means_within_angstrom": 0.35}}, "in_the_top_angstrom_of_a_cell_of_the_bare_face": "1 Br and 1 K", "area_angstrom2": 128.2, "film_principal_strains": [0.0327, -0.062], "angle_as_laid_between_film_shortest_in_plane_bond_and_face_shortest_repeat_degrees": 33.7, "k_mesh": [3, 2, 1], "electron_barrier_with_HSE06_edges_eV": 2.76, "ceramic_HSE06_gap_on_its_mesh_eV": 5.69, "barrier_range_over_the_middle_atoms_eV": 0.48, "barrier_definition": "The bulk's HSE06 conduction edge, lined up on the electrostatic potential at the slab's middle atoms, less the slab's r²SCAN+rVV10 Fermi level. The range is the span of those atoms' line-ups. That span is between single sites of a thin, relaxed slab, and isn't the mean's error. In 173 test designs the innermost atoms alone moved the mean by at most about 0.25 eV.", "bulk_HSE06_and_r2SCAN_edges_seconds_on_16_CPUs": 6, "crystals": ["KBr is indexed in Fm-3m, with a = 6.537 Å, as DFT relaxed it. It started from the Crystallography Open Database's entry 9008650, which PET-MAD relaxed first."], "structure_relaxed_by_PET_MAD": {"cell_angstrom": [[9.244, 0.0, 0.0], [0.0, 13.866, 0.0], [0.0, 0.0, 26.674]], "elements": ["Br", "Br", "Br", "Br", "Br", "Br", "K", "K", "K", "K", "K", "K", "Br", "Br", "Br", "Br", "Br", "Br", "K", "K", "K", "K", "K", "K", "Br", "Br", "Br", "Br", "Br", "Br", "K", "K", "K", "K", "K", "K", "Ir", "Ir", "Ir", "Ir", "Ir", "Ir", "Ir", "Ir", "Ir", "Ir", "Ir", "Ir", "Ir", "Ir", "Ir", "Ir", "Ir", "Ir", "Ir", "Ir", "Ir", "Ir", "Ir", "Ir", "Ir", "Ir", "Ir", "Ir", "Ir", "Ir", "Ir", "Ir", "Ir", "Ir", "Ir", "Ir", "Ir", "Ir", "Ir", "Ir", "Ir", "Ir", "Ir", "Ir", "Ir", "Ir", "Ir", "Ir", "Ir", "Ir", "Ir", "Ir", "Ir", "Ir", "Ir", "Ir", "Ir", "Ir", "Ir", "Ir", "Ir", "Ir", "Ir", "Ir", "Ir", "Ir", "Ir", "Ir", "Ir", "Ir", "Ir", "Ir"], "positions_angstrom": [[2.312, 2.307, 5.5], [2.312, 6.929, 5.5], [2.312, 11.551, 5.5], [6.934, 2.307, 5.5], [6.934, 6.929, 5.5], [6.934, 11.551, 5.5], [0.002, 13.861, 5.517], [0.002, 4.617, 5.517], [0.002, 9.239, 5.517], [4.624, 13.861, 5.517], [4.624, 4.617, 5.517], [4.624, 9.239, 5.517], [0.0, 0.0, 8.8], [0.0, 4.622, 8.8], [0.0, 9.244, 8.8], [4.622, 0.0, 8.8], [4.622, 4.622, 8.8], [4.622, 9.244, 8.8], [2.311, 2.311, 8.8], [2.311, 6.933, 8.8], [2.311, 11.555, 8.8], [6.933, 2.311, 8.8], [6.933, 6.933, 8.8], [6.933, 11.555, 8.8], [2.356, 2.077, 12.691], [2.183, 6.999, 12.662], [2.276, 11.476, 12.649], [6.885, 2.284, 11.933], [6.916, 6.854, 11.932], [6.899, 11.507, 11.947], [-0.169, -0.047, 12.219], [-0.115, 4.531, 12.268], [-0.17, 9.197, 12.179], [4.73, -0.062, 12.198], [4.674, 4.596, 12.296], [4.725, 9.178, 12.229], [12.575, 5.132, 15.438], [10.451, 3.69, 15.427], [13.101, 9.02, 15.443], [10.985, 7.518, 15.321], [8.925, 5.939, 15.438], [6.893, 4.407, 15.433], [14.108, 2.872, 15.435], [13.615, 12.874, 15.434], [11.518, 11.329, 15.32], [9.421, 9.798, 15.436], [7.389, 8.255, 15.434], [14.586, 6.719, 15.429], [12.047, 15.151, 15.329], [9.928, 13.661, 15.439], [7.926, 12.09, 15.433], [15.109, 10.583, 15.438], [8.443, 15.955, 15.426], [15.642, 14.423, 15.435], [14.342, 4.79, 17.336], [12.286, 3.242, 17.309], [14.853, 8.645, 17.341], [12.789, 7.108, 17.306], [10.743, 5.567, 17.313], [8.69, 4.02, 17.332], [6.638, 2.475, 17.331], [15.367, 12.496, 17.337], [13.292, 10.972, 17.306], [11.26, 9.408, 17.287], [9.223, 7.857, 17.293], [7.146, 6.336, 17.332], [13.81, 14.818, 17.296], [11.768, 13.279, 17.281], [9.735, 11.708, 17.305], [7.662, 10.176, 17.337], [10.236, 15.571, 17.306], [8.176, 14.029, 17.341], [12.54, 5.174, 19.257], [10.486, 3.634, 19.257], [13.054, 9.026, 19.257], [11.0, 7.486, 19.257], [8.945, 5.945, 19.257], [6.891, 4.404, 19.257], [14.081, 2.864, 19.257], [13.567, 12.878, 19.257], [11.513, 11.337, 19.257], [9.459, 9.797, 19.257], [7.405, 8.256, 19.257], [14.594, 6.715, 19.257], [12.027, 15.189, 19.257], [9.972, 13.648, 19.257], [7.918, 12.108, 19.257], [15.108, 10.567, 19.257], [8.432, 15.959, 19.257], [15.622, 14.419, 19.257], [14.338, 4.789, 21.174], [12.283, 3.249, 21.174], [14.851, 8.641, 21.174], [12.797, 7.1, 21.174], [10.743, 5.56, 21.174], [8.688, 4.019, 21.174], [6.634, 2.478, 21.174], [15.365, 12.493, 21.174], [13.311, 10.952, 21.174], [11.256, 9.411, 21.174], [9.202, 7.871, 21.174], [7.148, 6.33, 21.174], [13.824, 14.804, 21.174], [11.77, 13.263, 21.174], [9.716, 11.722, 21.174], [7.661, 10.182, 21.174], [10.229, 15.574, 21.174], [8.175, 14.034, 21.174]]}, "structure_relaxed_by_DFT": {"cell_angstrom": [[9.244, 0.0, 0.0], [0.0, 13.866, 0.0], [0.0, 0.0, 26.674]], "elements": ["Br", "Br", "Br", "Br", "Br", "Br", "K", "K", "K", "K", "K", "K", "Br", "Br", "Br", "Br", "Br", "Br", "K", "K", "K", "K", "K", "K", "Br", "Br", "Br", "Br", "Br", "Br", "K", "K", "K", "K", "K", "K", "Ir", "Ir", "Ir", "Ir", "Ir", "Ir", "Ir", "Ir", "Ir", "Ir", "Ir", "Ir", "Ir", "Ir", "Ir", "Ir", "Ir", "Ir", "Ir", "Ir", "Ir", "Ir", "Ir", "Ir", "Ir", "Ir", "Ir", "Ir", "Ir", "Ir", "Ir", "Ir", "Ir", "Ir", "Ir", "Ir", "Ir", "Ir", "Ir", "Ir", "Ir", "Ir", "Ir", "Ir", "Ir", "Ir", "Ir", "Ir", "Ir", "Ir", "Ir", "Ir", "Ir", "Ir", "Ir", "Ir", "Ir", "Ir", "Ir", "Ir", "Ir", "Ir", "Ir", "Ir", "Ir", "Ir", "Ir", "Ir", "Ir", "Ir", "Ir", "Ir"], "positions_angstrom": [[2.312, 2.307, 5.5], [2.312, 6.929, 5.5], [2.312, 11.551, 5.5], [6.934, 2.307, 5.5], [6.934, 6.929, 5.5], [6.934, 11.551, 5.5], [0.002, 13.861, 5.517], [0.002, 4.617, 5.517], [0.002, 9.239, 5.517], [4.624, 13.861, 5.517], [4.624, 4.617, 5.517], [4.624, 9.239, 5.517], [0.0, 0.0, 8.8], [0.0, 4.622, 8.8], [0.0, 9.244, 8.8], [4.622, 0.0, 8.8], [4.622, 4.622, 8.8], [4.622, 9.244, 8.8], [2.311, 2.311, 8.8], [2.311, 6.933, 8.8], [2.311, 11.555, 8.8], [6.933, 2.311, 8.8], [6.933, 6.933, 8.8], [6.933, 11.555, 8.8], [2.385, 2.043, 12.673], [2.154, 7.026, 12.617], [2.283, 11.467, 12.579], [6.929, 2.262, 11.934], [6.897, 6.882, 11.954], [6.914, 11.497, 11.983], [-0.136, -0.059, 12.138], [-0.111, 4.548, 12.188], [-0.163, 9.206, 12.108], [4.745, -0.074, 12.125], [4.691, 4.575, 12.204], [4.697, 9.18, 12.133], [12.574, 5.154, 15.317], [10.458, 3.696, 15.306], [13.093, 9.034, 15.32], [10.991, 7.529, 15.178], [8.938, 5.949, 15.319], [6.895, 4.425, 15.309], [14.103, 2.893, 15.317], [13.604, 12.89, 15.317], [11.52, 11.349, 15.167], [9.436, 9.816, 15.318], [7.396, 8.272, 15.298], [14.594, 6.734, 15.302], [12.051, 15.169, 15.187], [9.943, 13.676, 15.319], [7.922, 12.116, 15.293], [15.117, 10.591, 15.301], [8.443, 15.972, 15.3], [15.641, 14.439, 15.306], [14.346, 4.805, 17.174], [12.284, 3.268, 17.161], [14.855, 8.664, 17.178], [12.789, 7.133, 17.149], [10.753, 5.575, 17.162], [8.692, 4.036, 17.172], [6.637, 2.492, 17.18], [15.363, 12.516, 17.179], [13.298, 10.98, 17.141], [11.265, 9.42, 17.134], [9.222, 7.879, 17.132], [7.157, 6.349, 17.179], [13.818, 14.829, 17.136], [11.77, 13.298, 17.133], [9.739, 11.728, 17.139], [7.676, 10.188, 17.177], [10.245, 15.578, 17.149], [8.182, 14.043, 17.178], [12.545, 5.19, 19.124], [10.491, 3.649, 19.124], [13.059, 9.041, 19.124], [11.005, 7.501, 19.124], [8.95, 5.96, 19.124], [6.896, 4.419, 19.124], [14.086, 2.879, 19.124], [13.572, 12.893, 19.124], [11.518, 11.352, 19.124], [9.464, 9.812, 19.124], [7.41, 8.271, 19.124], [14.6, 6.73, 19.124], [12.032, 15.204, 19.124], [9.978, 13.664, 19.124], [7.923, 12.123, 19.124], [15.113, 10.582, 19.124], [8.437, 15.975, 19.124], [15.627, 14.434, 19.124], [14.343, 4.804, 21.042], [12.288, 3.264, 21.042], [14.856, 8.656, 21.042], [12.802, 7.116, 21.042], [10.748, 5.575, 21.042], [8.694, 4.034, 21.042], [6.639, 2.494, 21.042], [15.37, 12.508, 21.042], [13.316, 10.967, 21.042], [11.261, 9.427, 21.042], [9.207, 7.886, 21.042], [7.153, 6.345, 21.042], [13.829, 14.819, 21.042], [11.775, 13.278, 21.042], [9.721, 11.738, 21.042], [7.666, 10.197, 21.042], [10.234, 15.589, 21.042], [8.18, 14.049, 21.042]]}, "notes_on_the_results": {"warnings": ["The ceramic's top, from which the height is taken, is at its highest Br, and 0.58 Å above the bare face's. Of the atoms in its outer 1 Å, 3 of 6 Br have risen by 0.48 to 0.58 Å, 2 of 6 K have risen by 0.10 to 0.12 Å and 3 of 6 Br have sunk by 0.11 to 0.16 Å. The rest have kept their heights within 0.1 Å.", "The ceramic itself would cleave for less than the work of adhesion, at 0.37 J/m²."]}, "run_times": ["search of a film's placings with PET-MAD (108 atoms): 62 s on 16 vCPUs (AMD EPYC).", "r²SCAN+rVV10 relaxation of a slab, 5 runs (36 to 108 atoms): 23 to 409 s each on 16 vCPUs (AMD EPYC, Intel Xeon).", "r²SCAN+rVV10 levels of a slab (108 atoms): 79 s on 16 vCPUs (AMD EPYC)."]}